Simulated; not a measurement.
{"formula": "KPb2Cl5", "space_group": "P2_1/c", "property": "band gap", "method": {"name": "HSE06, without phonons or spin–orbit coupling, but for the values that name the coupling", "program": "dft", "known_error": "In our tests on ten halides of Tl or Pb, HSE06 without spin–orbit coupling missed the measured gap by 0.3 eV on average, either way."}, "notes": ["HSE06's band edges were sought on its k-mesh, at points where the ground state's bands lie at or near their edges, and where its own levels pointed to a narrower gap. So a place that symmetry doesn't fix is usually taken from those bands, and is only rough.", "The change that spin–orbit coupling makes to the gap is from HSE06 made self-consistent with it.", "HSE06's band edges weren't searched for again with the coupling, so its gap with that may really be narrower.", "In our tests on five halides of Tl or Pb, HSE06's gap with the coupling was 0.4 to 1.0 eV narrower than the measured one.", "Coordinates of k are in the reciprocal axes of the conventional cell."], "caution": "The crystal's structure or ground state is in some doubt; see the notes after the results.", "structure": {"cell": {"a": 8.811, "b": 7.871, "c": 12.409, "beta": 89.99}, "sites": [["K", "4e", 0.0089, 0.0514, 0.3302], ["Pb", "4e", 0.2449, 0.5689, 0.4931], ["Pb", "4e", 0.4934, 0.5123, 0.1752], ["Cl", "4e", 0.0422, 0.1787, 0.0843], ["Cl", "4e", 0.2638, 0.689, 0.7222], ["Cl", "4e", 0.2701, 0.1558, 0.8112], ["Cl", "4e", 0.2747, 0.5386, 0.9988], ["Cl", "4e", 0.4571, 0.1671, 0.0978]], "relaxed_in": "r²SCAN+rVV10", "starting_structure": "a calculated one from the Materials Project"}, "values": {"band_gap_eV": 4.59, "gap_type": "indirect", "valence_top_at": "Γ", "conduction_bottom_at": "near k = (0.06, 0.39, 0.33)", "least_direct_gap_eV": 4.73, "least_direct_gap_at": "near k = (0.12, 0.21, 0.14)", "band_gap_with_spin_orbit_eV": 3.97, "least_direct_gap_with_spin_orbit_eV": 4.06}, "measured": ["Measured: band gap 4.79 eV (monoclinic)."], "ground_state": {"method": "r²SCAN+rVV10", "program": "dft", "energy_above_hull_meV_per_atom": 0, "band_gap_eV": 4.03, "band_gap_with_spin_orbit_eV": 3.39, "magnetic_order": "none"}, "notes_on_the_results": {"notes": ["The remaining notes are on the crystal's structure and ground state.", "The ground state's band edges weren't searched for again with spin–orbit coupling, so its gap with that may be too wide."]}, "run_times": {"this_property": ["HSE06 single point with band energies, 2 runs (32 atoms, 8 k-points): 26 s (bands at 2 k-points) and 28 s (bands at 6 k-points) on 32 vCPUs (AMD EPYC).", "HSE06+SOC single point with band energies (32 atoms, 8 k-points, bands at 2 k-points): 3.6 min on 32 vCPUs (AMD EPYC).", "Together these used 2.4 vCPU-hours."]}}